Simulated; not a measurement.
{"formula": "LiBa2ReO6", "space_group": "Fm-3m", "property": "relaxed structure and formation energy", "method": {"name": "r²SCAN", "program": "dft", "known_error": "On oxides and halides in our tests, it missed measured formation enthalpies by 0.07 eV per atom and volumes by 1% on average. Its competing phases and elements may have used any of our builds. Put on one zero, their energies agreed within 0.13 meV per atom in nine of ten, but about one magnetic run in fifty ended in another state."}, "notes": ["A learned potential took the relaxation's first steps, and DFT finished it. No distortion of lower symmetry was looked for, except any that an order of spins or orbitals brings, so the crystal may be unstable against one.", "The values with spin–orbit coupling rest on a further run, with no atom moved. All the others leave it out.", "The hull is built from a list of measured and predicted phases of these elements, in the same method. Most of those were relaxed by a learned potential and then loosely by DFT, which in a few left the potential's cell as it was.", "In our tests the cohesive energies of 22 transition metals missed by 0.4 eV per atom on average, and a compound carries its elements' errors in proportion.", "The formation energy is relative to bcc Li, bcc Ba, hcp Re and O₂ molecules.", "Our list of phases has no other structure of this formula, so none was compared.", "The gap in r²SCAN is typically 20 to 30% too narrow, by our tests."], "values": {"formation_energy_eV_per_atom": -2.592, "energy_above_hull_meV_per_atom": 0, "cohesive_energy_eV_per_atom": 5.62, "band_gap_eV": 2.31, "gap_is_direct": false, "least_direct_gap_eV": 2.35, "density_g_per_cm3": 6.99, "volume_Å3_per_atom": 13.4, "magnetic_order": "none", "formation_energy_with_spin_orbit_eV_per_atom": -2.585, "band_gap_with_spin_orbit_eV": 2.28, "least_direct_gap_with_spin_orbit_eV": 2.33, "dimensions_of_bonding": 3, "is_polar": false, "nearest_neighbours_Å": {"Re–O": 1.88, "Li–O": 2.18, "Ba–O": 2.88}, "neighbours": {"Li": "6 O at 2.18 Å [LiO₆ octahedron]", "Ba": "12 O at 2.88 Å [BaO₁₂ cuboctahedron]", "Re": "6 O at 1.88 Å [ReO₆ octahedron]", "O": "1 Re at 1.88 Å, 1 Li at 2.18 Å and 4 Ba at 2.88 Å"}, "shortest_distances_of_other_pairs_Å": {"Li–Ba": 3.52, "Ba–Re": 3.52}, "lowest_mixture_of_other_formulas": [{"formula": "Ba16Re6O37", "space_group": "C2/m", "share_of_atoms": 0.726, "formation_energy_eV_per_atom": -2.635, "structure_is_from": "the Materials Project"}, {"formula": "Li5ReO6", "space_group": "C2/m", "share_of_atoms": 0.24, "formation_energy_eV_per_atom": -2.145, "structure_is_from": "the Materials Project"}, {"formula": "BaRe2O8", "space_group": "P31m", "share_of_atoms": 0.034, "formation_energy_eV_per_atom": -2.205, "structure_is_by_analogy": true}], "energy_above_that_mixture_meV_per_atom": -89}, "structure": {"cell": {"a": 8.123}, "sites": [["Li", "4a", 0, 0, 0], ["Ba", "8c", 0.25, 0.25, 0.25], ["Re", "4b", 0.5, 0.5, 0.5], ["O", "24e", 0.2685, 0, 0]], "relaxed_in": "r²SCAN", "before_relaxation": {"source": "a calculated one from the Materials Project", "space_group": "Fm-3m", "cell": {"a": 8.235}, "sites": [["Li", "4a", 0, 0, 0], ["Ba", "8c", 0.25, 0.25, 0.25], ["Re", "4b", 0.5, 0.5, 0.5], ["O", "24e", 0.2682, 0, 0]]}}, "notes_on_the_results": {"notes": ["Through its 6 O, Li shares faces with 8 Ba, and corners with 6 Re. Through its 12 O, Ba shares faces with 4 Li, 6 Ba and 4 Re, and corners with 12 Ba. Through its 6 O, Re shares faces with 8 Ba, and corners with 6 Li.", "The relaxed crystal is itself among the listed phases, one from the Materials Project, and the Materials Project or the COD lists a sample in its space group.", "No moments survive from a start with parallel spins.", "The band gap is indirect, from Γ to X. The least direct gap lies at X."]}, "run_times": {"relaxation_and_ground_state": ["r²SCAN single point, 3 runs (10 atoms): from 4 s (4×4×4 k-mesh, spin-polarised) to 6 s (4×4×4 k-mesh) on 4 vCPUs (AMD EPYC), summing to 16 s.", "r²SCAN relaxation (10 atoms, 4×4×4 k-mesh, 5 steps): 8 s on 4 vCPUs (AMD EPYC).", "r²SCAN single point with band energies, 3 runs (10 atoms, 4×4×4 k-mesh): from 5 s (bands at 6 k-points) to 8 s (bands at 33 k-points) on 4 vCPUs (AMD EPYC), summing to 19 s.", "r²SCAN+SOC single point with band energies (10 atoms, 4×4×4 k-mesh, bands at 9 k-points): 9 s on 4 vCPUs (AMD EPYC).", "Together these used 3.5 vCPU-minutes."]}}